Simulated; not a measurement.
{"formula": "Tl2CuPu3O12", "space_group": "C2/m", "property": "refractive index and optical absorption", "method": {"name": "r²SCAN by independent particles, moved to HSE06's gap, without excitons, local fields, phonons or spin–orbit coupling", "program": "dft", "known_error": "We have no test on magnets, and in our tests on 54 other crystals with direct gaps over 1.2 eV, it missed the refractive index measured below the gap by 3% on average."}, "notes": ["Spin–orbit coupling, which is left out, splits a partly filled f shell, and may change the gap and this spectrum markedly.", "The onsets share the error of HSE06's gap. We have no test on such magnets, and in our tests on four magnetic dioxides of actinides HSE06 missed the measured gap by 0.3 eV on average.", "The remaining notes are on the crystal's structure and ground state.", "r²SCAN binds monovalent Cu in oxides too weakly against divalent Cu and the metal, by about 0.1 eV for each Cu atom in our test against measurement. So it makes Cu₂O unstable against CuO and Cu, though the real one is stable.", "A partly filled 5f shell has several states in r²SCAN, and a calculation can end in one that is up to 0.1 eV per atom above the lowest, with another gap and another ranking of the magnetic orders. An order of the 5f electrons can distort a crystal far more here than it really does: in our tests it strained a cubic one by 3.5%.", "r²SCAN puts the filled 5f levels of plutonium too high and the empty ones too low, so the real gap may be much wider than r²SCAN's, as it was by 1.5 to 2 eV in our tests of three dioxides.", "r²SCAN can choose the wrong magnetic order, or give one to a crystal that really has none."], "caution": "Some of these results are doubtful; see the notes after them.", "values": {"refractive_index_at_long_wavelengths": 2.35, "electronic_permittivity": 5.52, "refractive_index_at_589_nm": 2.6, "refractive_index_at_589_nm_by_polarisation": {"nearly perpendicular to the ab plane": 2.48, "along b": 2.53, "at 10° from a": 2.77}, "birefringence_at_long_wavelengths": 0.193, "birefringence_at_589_nm": 0.296, "abbe_number": null, "onset_of_direct_absorption_at_1_per_μm_eV": 2.37, "onset_above_band_gap_eV": 0.0, "onset_of_direct_absorption_at_10_per_μm_eV": 2.79, "direct_absorption_at_589_nm_per_μm": 0, "efficiency_of_an_ideal_solar_cell_0.5_μm_thick_by_direct_absorption_percent": 15.0}, "structure": {"cell": {"a": 11.385, "b": 7.833, "c": 7.621, "beta": 118.84}, "sites": [["Tl", "4i", 0.4198, 0, 0.7026], ["Cu", "2a", 0, 0, 0], ["Pu", "2c", 0, 0, 0.5], ["Pu", "4e", 0.25, 0.25, 0], ["O", "4i", 0.1356, 0, 0.4503], ["O", "4i", 0.3248, 0, 0.0011], ["O", "8j", 0.102, 0.2124, 0.7275], ["O", "8j", 0.1355, 0.1704, 0.1015]], "relaxed_in": "r²SCAN", "starting_structure": "a calculated one from the Alexandria database"}, "ground_state": {"method": "r²SCAN", "program": "dft", "energy_above_hull_meV_per_atom": 120, "magnetic_order": "antiferromagnetic", "kind_of_order_is_decided_in_this_method": false}, "notes_on_the_results": {"notes": ["Every transition is moved up by 1.32 eV, which makes the least direct gap 2.37 eV, as in HSE06. That is also its band gap.", "The transition across r²SCAN's least direct gap is weak: its Kane energy 2|p|²/m is 0.38 eV, as a mean over polarisations. That is summed over the 3 transitions within about 0.03 eV of the lowest. The first transition at that point whose mean Kane energy is 1 eV or more lies 2.43 eV higher.", "Some polarisation reaches 1 per μm at 2.37 eV, and at 2.49 eV all of them do, a spread of 0.12 eV. The first polarisation lies at 5° from a and the last nearly perpendicular to the ab plane, 89° apart.", "Up to 9 eV, the mean ε₂, smoothed by 0.1 eV, has peaks of 5.1 at 3.9 eV, 4.1 at 4.8 eV and 4.9 at 7.4 eV.", "The mean index rises by 0.2619 from 656 to 486 nm, for an Abbe number of 6.1, which doesn't count, since the crystal absorbs at or near those wavelengths.", "Sunlight (AM1.5G) offers 8.0 mA/cm² above the band gap of 2.37 eV, of which a film 500 nm thick on a mirror, with no reflection at its front, absorbs 7.9. With only the radiative loss of a perfect absorber with that gap, a film's efficiency would be 15.0%. That is as uncertain as the absorption near the edge.", "The shift exceeds the gap that it corrects, so the strength of the absorption near the edge is uncertain. Where that absorption is strong, the index is uncertain too, even at long wavelengths. In a magnet one shift for all transitions is crude, and those within an ion's own shell, which colour many such crystals, are missing. With Tl and Pu, spin–orbit coupling could lower the edge by anything from almost nothing to about 1.2 eV, and no value from this spectrum is corrected for that. If p, d or f levels of Tl and Pu form a band edge, spin–orbit coupling mixes them, which can brighten a weak or forbidden transition, though not one that parity forbids, and can shrink the spread between polarisations. r²SCAN misplaces the f levels of Pu, so the transitions from or to them are unreliable.", "The remaining notes are on the crystal's structure and ground state.", "The crystal's relaxation began in space group R-3m with 18 atoms in the primitive cell, and didn't keep that symmetry.", "The ground state's moments on plutonium are the spins alone, without the orbital moments that spin–orbit coupling brings. The real moments on plutonium, and their order, may be quite different, or they may vanish.", "The magnetic order is undecided, since the runs disagree on how the lowest states rank.", "Against the structure on which the magnetic orders were first compared, the lowest one's relaxation strains the crystal by up to 6.6% and shifts atoms by up to 0.67 Å.", "The ground state's band edges weren't searched for again with spin–orbit coupling, so its gap with that may be too wide."]}, "run_times": {"this_property": ["HSE06 single point with band energies, 2 runs (36 atoms, 15 k-points, bands at 5 k-points, spin-polarised): 24 min to 4.1 h each on 32 vCPUs (Intel Xeon).", "PBEsol+U single point, 2 runs (36 atoms, 9 k-points, spin-polarised): 98 s to 1.7 min each on 4 vCPUs (Intel Xeon).", "PBEsol+U single point (36 atoms, 9 k-points, spin-polarised): 81 s on 16 vCPUs (Intel Xeon).", "PBEsol+U search for the lowest filling of the orbitals (36 atoms, 9 k-points, spin-polarised, light settings): 23 min on 4 vCPUs (Intel Xeon).", "r²SCAN single point with independent-particle optics, 2 runs (36 atoms, 72 k-points, spin-polarised): 6.6 min (1 k-point for the optics, 120 empty bands) and 77 min (193 empty bands, k·p interpolation between the k-points) on 16 vCPUs (Intel Xeon).", "Together these used 168 vCPU-hours."]}}